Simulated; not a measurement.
{"formula": "CaLaCu2O5", "space_group": "P4/mmm", "property": "plasma frequency and Fermi velocity", "method": {"name": "r²SCAN", "program": "The DFT code and BoltzTraP2 26.3.1", "known_error": "In our tests on 28 metals, its plasma frequencies missed the measured ones by 13% in the median and were mostly too high, most of all in the magnets Fe and FeSn, at 1.7 and 2.6 times the measured."}, "notes": ["BoltzTraP2 interpolated the bands from 264 irreducible k-points. The sums over the Fermi surface are at 300 K, without spin–orbit coupling. The plasma frequency is Drude's, unscreened. All electrons are taken to have one mean free path λ, which isn't calculated. Correlations that make electrons heavier are left out.", "These are the figures of the magnetic order that is given, and can change much with that order.", "The remaining notes are on the crystal's structure and ground state.", "Without a U, r²SCAN can turn an insulating oxide or halide with moments into a metal.", "r²SCAN can give a metal moments that are too large, or that the real one lacks, and can choose the wrong order."], "caution": "Some of these results are doubtful; see the notes after them.", "structure": {"cell": {"a": 3.827, "c": 7.058}, "sites": [["Ca", "1a", 0, 0, 0], ["La", "1b", 0, 0, 0.5], ["Cu", "2h", 0.5, 0.5, 0.2205], ["O", "1d", 0.5, 0.5, 0.5], ["O", "4i", 0, 0.5, 0.2196]], "relaxed_in": "r²SCAN", "starting_structure": "a calculated one from the Alexandria database"}, "values": {"plasma_frequency_eV": 1.13, "rms_fermi_velocity_1e5_m_per_s": 2.8, "resistivity_times_mean_free_path_1e-16_ohm_m2": 112, "lowest_plasma_frequency_eV": 0.78, "highest_plasma_frequency_eV": 1.26, "resistivity_times_mean_free_path_along_best_axis_1e-16_ohm_m2": 86.5, "resistivity_times_mean_free_path_along_worst_axis_1e-16_ohm_m2": 275}, "ground_state": {"method": "r²SCAN", "program": "dft", "energy_above_hull_meV_per_atom": 57, "magnetic_order": "antiferromagnetic"}, "notes_on_the_results": {"notes": ["The plasma frequency is 1.26 eV in the ab plane and 0.78 along c, with a root mean square of 1.13. On their own k-mesh, these sums have 0.071 states per eV and atom at the Fermi level.", "The resistivity times λ is 86.5 × 10⁻¹⁶ Ω m² in the ab plane and 275 along c, with a harmonic mean of 112.", "In this method it has few carriers, whose number rests on a slight overlap of the bands, so these figures are only rough."]}, "run_times": {"this_property": ["r²SCAN single point with band energies, 5 runs (18 atoms, 512 k-points, spin-polarised): from 23 s (bands at 46 k-points) to 65 s (bands at 320 k-points) on 16 vCPUs (AMD EPYC), summing to 3.8 min.", "BoltzTraP2, band interpolation and Boltzmann transport, 3 runs (18 atoms, 10 bands): from 3 s (46 irreducible k-points) to 4 s (264 irreducible k-points) on 4 vCPUs (AMD EPYC), summing to 10 s.", "Together these used 61 vCPU-minutes."]}}